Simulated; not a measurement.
{"formula": "Cr2Ti3V(PO4)6", "space_group": "P1", "property": "Bader charges", "method": {"name": "r²SCAN+U (U = 1 eV on Cr, 1.4 eV on Ti and 1 eV on V), with Bader's analysis of the density", "program": "our DFT code", "known_error": "In our tests on over 100 crystals, our DFT code's and VASP's mean charges of an element differed by 0.01 e in the median, and by about 0.3 e at most, in perchlorates, where our DFT code's match a calculation with all the electrons."}, "notes": ["Sites are numbered by element in the order of the structure's list, and are given only where an element's atoms differ by 0.05 e or more.", "A Bader charge is not an oxidation state: in a salt it's usually smaller, and in an alloy it also counts how the atoms share the space.", "Our own script averages the atoms' charges, and gives any maximum of the density on a bond between two like atoms of a non-metal or metalloid to those atoms.", "The remaining notes are on the crystal's structure and ground state.", "In our tests on oxides, the gap in r²SCAN with a U missed measured ones by 0.5 eV on average, and was about as often too wide as too narrow.", "r²SCAN+U can choose the wrong magnetic order, or give one to a crystal that really has none.", "With a U, an order of the d orbitals can distort a crystal far more than it really does."], "caution": "The crystal's structure or ground state is in some doubt; see the notes after the results.", "structure": {"cell": {"a": 8.438, "b": 8.452, "c": 8.61, "alpha": 118.25, "beta": 91.67, "gamma": 119.09}, "sites": [["Cr", "1a", 0, 0, 0], ["Cr", "1a", 0.4971, 0.0002, 0.4999], ["Ti", "1a", 0.1375, 0.7146, 0.8584], ["Ti", "1a", 0.3534, 0.2955, 0.6479], ["Ti", "1a", 0.6427, 0.7072, 0.3529], ["V", "1a", 0.8591, 0.2839, 0.1389], ["P", "1a", 0.0442, 0.7938, 0.2545], ["P", "1a", 0.2495, 0.5169, 0.4633], ["P", "1a", 0.4531, 0.2119, 0.963], ["P", "1a", 0.5486, 0.7935, 0.0381], ["P", "1a", 0.7423, 0.48, 0.5309], ["P", "1a", 0.95, 0.2049, 0.7476], ["O", "1a", 0.0078, 0.5759, 0.1897], ["O", "1a", 0.0476, 0.8303, 0.0948], ["O", "1a", 0.0892, 0.3352, 0.2734], ["O", "1a", 0.1112, 0.1914, 0.6764], ["O", "1a", 0.1949, 0.6385, 0.6192], ["O", "1a", 0.2404, 0.9746, 0.4173], ["O", "1a", 0.2574, 0.0418, 0.954], ["O", "1a", 0.3204, 0.4029, 0.5113], ["O", "1a", 0.3908, 0.8234, 0.0077], ["O", "1a", 0.4119, 0.6885, 0.436], ["O", "1a", 0.4264, 0.1872, 0.7737], ["O", "1a", 0.4965, 0.5695, 0.8767], ["O", "1a", 0.5048, 0.4361, 0.1228], ["O", "1a", 0.5726, 0.8168, 0.2268], ["O", "1a", 0.5801, 0.3094, 0.5598], ["O", "1a", 0.6117, 0.182, 0.991], ["O", "1a", 0.6702, 0.595, 0.4855], ["O", "1a", 0.745, 0.9641, 0.0482], ["O", "1a", 0.7538, 0.0229, 0.5844], ["O", "1a", 0.7936, 0.3574, 0.3729], ["O", "1a", 0.8854, 0.8124, 0.3268], ["O", "1a", 0.9029, 0.661, 0.7203], ["O", "1a", 0.9495, 0.1693, 0.9074], ["O", "1a", 0.9818, 0.4206, 0.8112]], "relaxed_in": "r²SCAN+U (U = 1 eV on Cr, 1.4 eV on Ti and 1 eV on V)", "starting_structure": "a calculated one from the Materials Project"}, "values": {"mean_charges_e": {"Cr": 1.59, "Ti": 2.38, "V": 2.08, "P": 3.91, "O": -1.49}, "charges_of_unlike_sites_e": {"Ti1": 2.18, "Ti2": 2.47, "Ti3": 2.48, "O1": -1.51, "O2": -1.53, "O3": -1.51, "O4": -1.44, "O5": -1.52, "O6": -1.51, "O7": -1.52, "O8": -1.44, "O9": -1.52, "O10": -1.49, "O11": -1.49, "O12": -1.44, "O13": -1.44, "O14": -1.49, "O15": -1.49, "O16": -1.5, "O17": -1.43, "O18": -1.51, "O19": -1.51, "O20": -1.52, "O21": -1.44, "O22": -1.53, "O23": -1.52, "O24": -1.52}, "mean_basin_volumes_Å3": {"Cr": 12.0, "Ti": 7.2, "V": 7.9, "P": 2.8, "O": 15.4}}, "ground_state": {"method": "r²SCAN+U", "program": "our DFT code", "energy_above_hull_meV_per_atom": 35, "magnetic_order": "ferrimagnetic", "kind_of_order_is_decided_in_this_method": false}, "notes_on_the_results": {"notes": ["The remaining notes are on the crystal's structure and ground state.", "The crystal's relaxation began in space group R3 with 36 atoms in the primitive cell, and didn't keep that symmetry.", "The magnetic order is undecided, since the lowest states are too close to rank with confidence."]}, "run_times": {"this_property": ["Our DFT code, r²SCAN+U single point with Bader charges (36 atoms, 144 k-points, spin-polarised): 3.5 min on 16 vCPUs (AMD EPYC)."]}}